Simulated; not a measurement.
{"formula": "MnFe3Rh12", "space_group": "P4/mmm", "property": "magnetic moments under pressure", "method": {"name": "r²SCAN, from cells of slightly less and more volume with the shape and atoms relaxed, at 0 K", "program": "dft", "known_error": "In our tests of r²SCAN on three strongly magnetic metals, the net moment's fall with pressure was within 12% of the measured one in two of them, but three times too small in YFe₂, and in 29 crystals whose d ln m/d ln V was 1 or more, another meta-GGA found no magnetic order in half, and typically differed by a factor of two in the rest."}, "notes": ["The remaining notes are on the crystal's structure and ground state.", "r²SCAN puts the magnetic metals Cr, Fe and Co too low in energy beside many of their compounds, so one that has been made can seem unstable, most of all where that element is among its competing phases.", "r²SCAN can give a metal moments that are too large, or that the real one lacks, and can choose the wrong order."], "values": {"log_moment_slope_with_log_volume": 0.81, "hydrostatic_bulk_modulus_GPa": 235}, "structure": {"cell": {"a": 3.785, "c": 15.146}, "sites": [["Mn", "1a", 0, 0, 0], ["Fe", "1b", 0, 0, 0.5], ["Fe", "2g", 0, 0, 0.251], ["Rh", "1c", 0.5, 0.5, 0], ["Rh", "1d", 0.5, 0.5, 0.5], ["Rh", "2h", 0.5, 0.5, 0.2507], ["Rh", "4i", 0, 0.5, 0.1273], ["Rh", "4i", 0, 0.5, 0.3755]], "relaxed_in": "r²SCAN", "starting_structure": "a calculated one from the Alexandria database"}, "ground_state": {"method": "r²SCAN", "program": "dft", "energy_above_hull_meV_per_atom": 21, "magnetic_order": "ferrimagnetic"}, "notes_on_the_results": {"notes": ["With 2% less and more volume (steps of 0.02 in ln V), and the shape and atoms relaxed, in the same magnetic order, the pressure changes by +4.94 and −4.47 GPa, which is a bulk modulus of 235 GPa. Each 1% of volume changes a by 0.34% and c by 0.32%.", "The integral of the spin density's size, which is 1.14 μB per atom, changes by −1.61% when squeezed and by +1.61% when stretched, so d ln m/d ln V is 0.81. The net moment changes by −0.142 and +0.150 μB per formula unit."]}, "run_times": {"this_property": ["r²SCAN relaxation in a fixed cell, 5 runs (16 atoms, 392 k-points, spin-polarised): from 30 s (2 steps) to 63 s (4 steps) on 16 vCPUs (Intel Xeon), summing to 4.1 min."]}}